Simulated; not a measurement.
{"formula": "Y4RuIr", "space_group": "P2_1/c", "property": "electric field gradients and quadrupole couplings", "method": {"name": "r²SCAN", "program": "dft", "known_error": "These runs use's own PAW data, which differ from the ground state's."}, "notes": ["The gradients are for atoms at rest. Vzz is the tensor's principal value of largest size. A coupling is the size of eQVzz/h, for the isotope's tabulated quadrupole moment Q (Stone, IAEA, INDC(NDS)-0833, 2021). A site's number counts its element's sites in the structure's order.", "Spin–orbit coupling is left out, which can move the gradients at and beside Ir. In our tests it moved some heavy elements' by next to nothing, and Bi's in Bi₂Se₃ by over half."], "caution": "Some of these results are doubtful; see the notes after them.", "structure": {"cell": {"a": 6.813, "b": 6.811, "c": 6.811, "beta": 90.45}, "sites": [["Y", "4e", 0.1635, 0.1658, 0.6674], ["Y", "4e", 0.3323, 0.6651, 0.6638], ["Ru", "2a", 0, 0, 0], ["Ir", "2d", 0.5, 0, 0.5]], "relaxed_in": "r²SCAN", "starting_structure": "a calculated one from the Alexandria database"}, "values": {"sites": {"Y1": {"Vzz_1e21_V_per_m2": 7.39, "asymmetry": 0.2}, "Y2": {"Vzz_1e21_V_per_m2": 7.18, "asymmetry": 0.19}, "Ru": {"Vzz_1e21_V_per_m2": -7.85, "asymmetry": 0.1, "isotope": "101Ru", "quadrupole_coupling_size_MHz": 87.3, "highest_NQR_line_MHz": 26.1}, "Ir": {"Vzz_1e21_V_per_m2": -16.0, "asymmetry": 0.14, "Vzz_axis": "at 63° to its shortest bond (to Y)", "isotope": "191Ir", "quadrupole_coupling_size_MHz": 315, "highest_NQR_line_MHz": 158}}}, "ground_state": {"method": "r²SCAN", "program": "dft", "energy_above_hull_meV_per_atom": 60, "magnetic_order": "none"}, "notes_on_the_results": {"notes": ["Among the atoms of Ir, Vzz lies along 2 different directions.", "By Löwdin's projections in the DFT code, Ir's d orbitals hold 8.24 electrons, and dxy + dx²−y² − (dxz + dyz)/2 − dz² is −0.05, with z along the axis of Vzz. These counts move charge from anions to cations, so they compare only between sites with like neighbours, and to about 0.03 electron. A positive imbalance makes Vzz more positive, but uneven p orbitals, which aren't counted, often outweigh it.", "The gradient at Ir is less sure than the known error says.", "At Y1, Y2 and Ru, a coarser mesh of k-points may change the gradient by up to a quarter, or by 0.04 × 10²¹ V/m² where it is small.", "The remaining notes are on the crystal's structure and ground state.", "Another structure of this formula, one from Alexandria in space group C2/c, lies 50 meV per atom below the crystal."]}, "run_times": {"this_property": ["r²SCAN single point with electric field gradients (12 atoms, 588 k-points): 2.7 min on 4 vCPUs (Intel Xeon).", "r²SCAN single point with electric field gradients on a coarser k-mesh as a check (12 atoms, 288 k-points): 95 s on 4 vCPUs (Intel Xeon).", "r²SCAN single point (12 atoms, 288 k-points): 40 s on 16 vCPUs (Intel Xeon).", "Together these used 28 vCPU-minutes."]}}